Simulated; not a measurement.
{"formula": "Ag2HgSnTe3S", "space_group": "Cm", "property": "point defect", "of": {"defect": "Fe on Sn's site"}, "method": {"name": "DD-RSH-CAM supercell at one k-point, with the atoms held where r²SCAN+rVV10 left them after a search in PBEsol, and corrected for its size", "program": "VASP 6.6.1, with our DFT code for the band gap and the permittivities, and pydefect 0.10.1 for the correction", "known_error": "Only four levels of V to Ni in semiconductors were checked, which were 0.5 eV from measured ones on average and up to 1.2."}, "notes": ["Those differ slightly, which adds to the error of any difference between the runs, and can by itself fail a check.", "Only the nearest neighbours are listed, so longer bonds may be left out.", "The remaining notes are on the crystal's structure and ground state.", "The ground state's two gaps alone don't show whether spin–orbit coupling has inverted the bands.", "r²SCAN+rVV10 puts Cu's and Ag's filled d levels too high, so such a compound's gap is typically 0.6 to 1.1 eV too narrow, and can close."], "caution": "Some of these results are doubtful; see the notes after them.", "values": {"host_band_gap_eV": 0.64, "stable_charges": [0, -1, -2], "further_charges_may_be_stable": true, "transition_levels": [{"charges": "0/-1", "above_valence_band_eV": null, "below_conduction_band_eV": null}, {"charges": "-1/-2", "above_valence_band_eV": 0.55, "below_conduction_band_eV": 0.09}]}, "structure": {"cell": {"a": 8.739, "b": 8.94, "c": 7.628, "beta": 124.69}, "sites": [["Ag", "4b", 0, 0.219, 0], ["Hg", "2a", 0.5279, 0, 0.4713], ["Sn", "2a", 0.0243, 0, 0.4622], ["Te", "2a", 0.6351, 0, 0.1879], ["Te", "4b", 0.1214, 0.2446, 0.7298], ["S", "2a", 0.1451, 0, 0.2423]], "relaxed_in": "r²SCAN+rVV10", "starting_structure": "a calculated one from the Open Quantum Materials Database"}, "ground_state": {"method": "r²SCAN+rVV10", "program": "our DFT code", "energy_above_hull_meV_per_atom": 46, "magnetic_order": "none"}, "notes_on_the_results": {"notes": ["Charges from +2 to −4 were calculated, in a supercell of 48 atoms whose images lie 11.8 Å apart. There, at one mean-value k-point, away from Γ, VASP relaxed 34 defect structures with PBEsol, and then, with r²SCAN+rVV10, the best at each charge that the defect held. A relaxation stops, often at its first step in the second functional, once it is predicted to gain under 4 meV more in the first or 8 meV in the second, and that gain is counted. One that runs out of steps may have up to 50 meV left. The size correction (after Kumagai and Oba) uses a static permittivity of 12.9 to 16.4 by axis, from our DFT code's perturbation theory with r²SCAN. That functional gives this crystal a direct gap of only 0.28 eV, so the permittivity is a rough one, from a coarse k-mesh that avoids the points of high symmetry.", "VASP then ran DD-RSH-CAM on four of the defect's structures and on the perfect cell, with the atoms held. Those are the states that were stable in r²SCAN or might become so, with any other spin that lay lowest in PBEsol but that neither of the two could hold, and the hybrid hasn't tested any other charge. The valence-band top is the perfect cell's highest level, moved by r²SCAN's step from its k-point to the true top, and the gap of 0.6 eV is DD-RSH-CAM's by our DFT code. These values leave out spin–orbit coupling, which narrows the ground state's gap by 0.10 eV. DD-RSH-CAM's share of exact exchange falls from 100% at short range to 8% at long range, which is the inverse of the crystal's electronic permittivity, and is half way between at 0.4 Å.", "As the Fermi level rises through the gap, the defect's charge goes from 0 to −1, then −2. (0/−1) isn't settled: at a charge of 0, a further hole may well be held like the one before it, but this method can't show by how much. (−1/−2) lies 0.55 eV above the valence-band top and 0.09 eV below the conduction-band bottom. It isn't known whether the defect can turn positive.", "Counting from the valence-band top, the study from r²SCAN+rVV10's energies, in HSE06's gap of 0.6 eV, has (0/−1) at 0.00 eV. That puts (0/−1) 0.55 eV below HSE06's conduction-band bottom.", "At a charge of −2, with four unpaired electrons and 97% of the atoms' spin on one Fe, it has 1 S at 2.25 Å and 3 Te at 2.61 to 2.64 Å, where Sn had 1 S at 2.44 Å and 3 Te at 2.77 to 2.80 Å. At a charge of −1, with five unpaired electrons and 88% of the atoms' spin on one Fe, it has 1 S at 2.24 Å and 3 Te at 2.60 to 2.64 Å, where Sn had 1 S at 2.44 Å and 3 Te at 2.77 to 2.80 Å.", "In DD-RSH-CAM some of the charge is in a band at a charge of +2 and 0, so those are left out.", "At a charge of −2, DD-RSH-CAM leaves a force of 1.5 eV/Å, net of any in the perfect cell, on an atom, so that state might gain up to some tenths of an eV by relaxing.", "Where Fe has a partly filled d or f shell, its levels are less sure, since its structures and spins come from semilocal functionals, and a hybrid too can misplace such a shell. That near the conduction-band bottom, and at so high a charge, (−1/−2) may not lie in the gap at all, given the error of the correction for the cell's size.", "These further numbers aren't settled. A state at a charge of 0 isn't counted, since some of the charge is in a band. If it is counted, then by DD-RSH-CAM's own states, at +2, 0, −1 and −2, (0/−1) lies 0.06 eV above the valence-band top. The energy of so spread a hole depends on the cell. At its one k-point, the perfect crystal's highest filled level lies 0.19 eV below the valence-band top, and the hole gains up to 0.13 eV by exchange with itself."]}, "run_times": {"this_property": ["Our DFT code, r²SCAN DFPT permittivity and Born charges with their ground state (8 atoms, 144 k-points, 900-point k-mesh for the density and further k-points of its own for the field's response): 3.3 min on 16 vCPUs (Intel Xeon).", "Our DFT code, RPA@r²SCAN dielectric matrix at one q-point with its ground state (8 atoms, 2 k-points, 1,022 empty bands, 150 eV screening cutoff): 23 s on 16 vCPUs (AMD EPYC).", "Our DFT code, DD-RSH-CAM single point, 2 runs (8 atoms, 75 k-points): 2.5 to 2.8 min each on 16 vCPUs (AMD EPYC).", "Our DFT code, DD-RSH-CAM's screened stand-in single point with band energies, 2 runs (8 atoms, 75 k-points): 3.5 min (bands at 4 k-points) and 3.9 min (bands at 5 k-points) on 16 vCPUs (AMD EPYC).", "Our DFT code, r²SCAN single point, 2 runs (8 atoms): 10 s (36 k-points) and 34 s (144 k-points) on 4 vCPUs (Intel Xeon).", "Our DFT code, r²SCAN single point with band energies (8 atoms, 100 k-points, bands at 147 k-points): 38 s on 16 vCPUs (Intel Xeon).", "Our DFT code, r²SCAN single point with band energies, 3 runs (8 atoms, 100 k-points): from 17 s (bands at 15 k-points) to 20 s (bands at 20 k-points) on 4 vCPUs, summing to 56 s.", "Our DFT code, HSE06 single point with band energies, 2 runs (8 atoms, 75 k-points): 3.3 min (bands at 5 k-points) and 3.8 min (bands at 4 k-points) on 16 vCPUs (AMD EPYC).", "Our DFT code, HSE06 single point (8 atoms, 75 k-points): 2.4 min on 16 vCPUs (AMD EPYC).", "Our DFT code, r²SCAN single point with band energies (8 atoms, 75 k-points, bands at 4 k-points): 21 s on 4 vCPUs (AMD EPYC).", "Our DFT code, r²SCAN DFPT permittivity and Born charges with their ground state (8 atoms, 32 k-points): 2.2 min on 16 vCPUs (AMD EPYC).", "Our DFT code, r²SCAN DFPT Γ-point phonons with their ground state (8 atoms, 32 k-points): 12 min on 16 vCPUs (AMD EPYC).", "pydefect, finite-size charge corrections, 41 runs: 2 s each on 4 vCPUs, summing to 82 s.", "Its runs, timed or not, include those on the perfect crystal, and the semilocal search for the defect's structures."]}}